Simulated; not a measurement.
{"formula": "BiGaO3", "space_group": "Pcca", "property": "point defect", "of": {"defect": "Bi vacancy"}, "method": {"name": "r²SCAN supercell at one k-point, searched from several starting structures in PBEsol, corrected for its size, and set against HSE06's band edges", "program": "VASP 6.6.1, with our DFT code for the band edges and the permittivity, and pydefect 0.10.1 for the correction", "known_error": "This sort of defect wasn't checked systematically, but donors' levels deeper than 0.1 eV were 0.4 eV from measured ones on average, and anion vacancies' 0.6 eV; formation energies were 0.5 eV off for Schottky and Frenkel pairs, nearly all in halides, and a like calculation of neutral oxygen vacancies was 0.8 eV off."}, "notes": ["Charges from +3 to −3 were calculated, in a supercell of 80 atoms whose images lie 10.9 Å apart. There, at one mean-value k-point, away from Γ, VASP relaxed 44 defect structures with PBEsol, and then, with r²SCAN, the best at each charge that the defect held. A relaxation stops, often at its first step in the second functional, once it is predicted to gain under 4 meV more in the first or 8 meV in the second, and that gain is counted. One that runs out of steps may have up to 50 meV left. The size correction (after Kumagai and Oba) uses a static permittivity of 13 to 61 by axis.", "The band edges are HSE06's, by our DFT code, 3.1 eV apart. Aligned by the mean electrostatic potential, HSE06's valence-band top lies 0.52 eV below r²SCAN's, and its conduction-band bottom 0.20 eV above r²SCAN's, whose gap is 2.38 eV with the supercell's settings. These values leave out spin–orbit coupling, which narrows the ground state's gap by 0.19 eV. Unless it is said below, a deep level stays put while those edges move, so its depth changes by that edge's shift.", "Only the nearest neighbours are listed, so longer bonds may be left out.", "The remaining notes are on the crystal's structure and ground state.", "The measured crystal that matches it was made under high pressure, and may be only metastable at normal pressure.", "With spin–orbit coupling a gap in r²SCAN is usually too narrow, so it needn't be nearer the real one than the gap without."], "caution": "Some of these results are doubtful; see the notes after them.", "structure": {"cell": {"a": 5.433, "b": 5.14, "c": 9.969}, "sites": [["Bi", "4d", 0.25, 0, 0.1106], ["Ga", "4e", 0.25, 0.5, 0.3573], ["O", "4c", 0, 0.3624, 0.25], ["O", "8f", 0.0973, 0.2311, 0.9479]], "relaxed_in": "r²SCAN", "starting_structure": "a measured one from the Crystallography Open Database"}, "values": {"stable_charges": null, "transition_levels": null, "formation_energy_with_fermi_level_at_valence_band_top_eV": null, "formation_energy_with_fermi_level_in_mid_gap_eV": null}, "ground_state": {"method": "r²SCAN", "program": "our DFT code", "energy_above_hull_meV_per_atom": 16, "magnetic_order": "none"}, "notes_on_the_results": {"notes": ["The defect's levels aren't settled, since at a charge of +1 and 0 the whole cell rearranged. Started from the same rearrangement, the perfect supercell falls by 0.13 eV in PBEsol, so at the search's rough settings the crystal itself isn't stable.", "The study goes on without counting those runs of the defect, so none of the numbers below is settled. That leaves no calculated state at a charge of 0, though one there may be stable. It may lie far lower, so any formation energy below may be far too high, and any charge beyond those that were calculated is a guess. Started from the distortion around one of the defect's states, the perfect supercell falls by 0.13 eV in PBEsol, and each state's energy may hold a gain of that kind. As the Fermi level rises through the gap, the defect's charge goes from +2 to +1, then −1, then −3. (+2/+1) lies 0.67 eV above the valence-band top and 2.43 eV below the conduction-band bottom. (+1/−1) isn't settled: at a charge of 0, a state that holds its hole may be missing. Whatever that state's energy, the charges +1 and −1 cross 0.70 eV above the valence-band top and 2.40 eV below the conduction-band bottom, so the acceptor level is at least that deep. The charge of +1 may not be stable at all, since the state at a charge of 0 may lie lower. (−1/−3) lies 1.07 eV above the valence-band top and 2.03 eV below the conduction-band bottom. It takes more than one electron at once (negative U), and there the charge −2 lies 0.13 eV higher.", "At a charge of −3, its 4 nearest O (at first 2.17 to 2.30 Å away) move by up to 0.2 Å outwards and 0.1 Å inwards. At a charge of −1, its 4 nearest O (at first 2.17 to 2.30 Å away) move about 0.2 Å outwards, and two O have formed a bond of 1.47 Å. At a charge of +1, one O atom nearby moves 2.5 Å, into the empty site, and then has 2 O at 1.45 Å. At a charge of +2, with one unpaired electron and 67% of the atoms' spin on two O, one O atom nearby moves 2.5 Å, into the empty site, and then has 2 O at 1.34 to 1.38 Å.", "Formation energy, not settled: 3.36 eV with the Fermi level in mid-gap (3.79 eV at the valence-band top and −1.30 eV at the conduction-band bottom), under the conditions of growth that favour the defect most, with a chemical potential, counted from the element at 0 K, of −1.56 eV for Bi, in equilibrium with O₂ gas at 1000 K and 1 bar and solid Bi₂O₃ from the Materials Project. Under the conditions that favour it least, it costs 1.56 eV more. Where the energy is below zero, the defect would form until it had moved the Fermi level. These energies put the crystal 16 meV per atom above its competing phases of other formulas, which is within the functional's error, so it is taken as level with them, which narrows the chemical potentials' range or fixes them.", "At a charge of −1 the defect can capture an electron from the conduction-band bottom, which frees 1.90 eV. Its luminescence isn't settled, since with the atoms held the charge of −2 didn't stay on the defect, so these numbers are only for information. The atoms then move, by 11.5 amu^½ Å in mass-weighted distance, and give 2.47 eV to phonons, which is more than that, so it gives off no light. Of that relaxation, 0.15 eV is the correction for the cell's size, mostly for the ions' polarisation beyond it. The motion and its forces are only those within the cell. By the forces that set off that motion, the phonons' mean energy is 15 meV, and so the Huang–Rhys factor is 163. The two states' parabolas cross 0.03 eV up, which is the classical barrier to capture without light. Any error in HSE06's gap passes into these energies. This capture is at the level (−1/−2), 1.20 eV above the valence-band top and 1.90 eV below the conduction-band bottom. That isn't among the levels above, since the state at a charge of −2 misses being stable by 0.13 eV where it comes nearest. In that state, with one unpaired electron and 43% of the atoms' spin on three O, its 4 nearest O (at first 2.17 to 2.30 Å away) move about 0.05 Å outwards.", "At a charge of +3, +1, 0 and −1 at least one starting structure didn't settle, or rearranged the whole cell, and is left out. At a charge of −1 or above, the vacancy's holes can bond the anions around it in many ways. So further starting structures brought those anions together, or moved one towards the empty site. The most promising new structures, if any, were also relaxed in r²SCAN, and count where it finds them clearly lower. A still lower one isn't ruled out. Not every starting structure settled in the search for a distortion that traps a hole at a charge of −3, so a lower state at a charge of −2 may have been missed.", "These further numbers aren't settled. A state at a charge of 0 isn't counted, since some of the charge is in a band. States at a charge of +1 and 0 aren't counted, since the whole cell rearranged. If they are counted, then by r²SCAN's own states, at +3, +2, +1, 0, −1, −2 and −3, (0/−1) lies 0.29 eV inside the valence band, the uncounted state at a charge of +1 misses being stable by 0.10 eV and the uncounted state at a charge of 0 misses being stable by 2.01 eV. A carrier in a wide orbital is counted from its band edge there, and moves with it from r²SCAN to HSE06. The energy of so spread a hole depends on the cell. At its one k-point, the perfect crystal's highest filled level lies 0.13 eV below the valence-band top. A rearranged cell's energy may include the 0.13 eV that the perfect supercell gains too. At a charge of −2 the search for a trapped hole found one that is bound by 1.02 eV, but without the hole that structure relaxes in PBEsol to 0.12 eV below the counted one at −3. The distortion that traps the hole costs 1.18 eV, so that its light would peak at 0.91 eV.", "The remaining notes are on the crystal's structure and ground state.", "Only estimates put some other structures of this formula higher, so one may still be lower. They rest partly on a stored DFT result in our DFT code's r²SCAN+rVV10, shifted by a fit to the scale of our DFT code's r²SCAN, and partly on a structure that a learned potential relaxed, and DFT didn't.", "Without spin–orbit coupling, a wide gap in r²SCAN of an oxide of Bi is typically within about 10% of the measured edge of absorption."]}, "run_times": {"this_property": ["Our DFT code, r²SCAN single point (20 atoms, 36 k-points): 12 s on 4 vCPUs (Intel Xeon Platinum 8259CL).", "Our DFT code, HSE06 single point with band energies (20 atoms, 54 k-points, bands at 2 k-points): 89 s on 16 vCPUs (AMD EPYC).", "Our DFT code, r²SCAN single point with band energies (20 atoms, 64 k-points, bands at 4 k-points): 13 s on 4 vCPUs (AMD EPYC).", "Our DFT code, r²SCAN DFPT Γ-point phonons, permittivity and Born charges with their ground state (20 atoms, 72 k-points, further k-points of its own for the field's response): 4.6 min on 4 vCPUs (Intel Xeon 6975P-C).", "Our DFT code, r²SCAN DFPT Γ-point phonons with their ground state (20 atoms, 216 k-points): 2.4 min on 16 vCPUs (Intel Xeon).", "pydefect, finite-size charge corrections, 61 runs: 2 to 5 s each on 4 vCPUs (AMD EPYC), summing to 2.6 min.", "Its runs, timed or not, include those on the perfect crystal, and any on an element, but not those behind its hull of competing phases."]}}